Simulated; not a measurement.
{"formula": "Pd2Si", "space_group": "P-62m", "property": "relaxed structure and ground state", "method": {"name": "r²SCAN+rVV10", "program": "dft", "in_general": "The crystal is relaxed with density functional theory in a plane-wave PAW code, using r²SCAN+rVV10, with spin. That is r²SCAN, a meta-GGA functional, with the nonlocal rVV10 term for dispersion forces. DFT starts from a learned potential's guess (PET-MAD or PET-OMat) where that lies near the starting structure, and from the starting structure too where the guess goes far. A few collinear magnetic orders are tried wherever a moment survives, and the relaxation keeps the starting symmetry unless such an order lowers it. All this is at 0 K, for perfectly ordered crystals, without zero-point energy, spin–orbit coupling or a Hubbard U."}, "values": {"volume_Å3_per_atom": 13.97, "density_g_per_cm3": 9.54, "formation_energy_eV_per_atom": -0.694, "cohesive_energy_eV_per_atom": 5.26, "band_gap_eV": 0.0, "magnetic_order": "none"}, "structure": {"cell": {"a": 6.45, "c": 3.49}, "sites": [["Pd", "3f", 0.394, 0, 0], ["Pd", "3g", 0.7356, 0, 0.5], ["Si", "1a", 0, 0, 0], ["Si", "2d", "1/3", "2/3", 0.5]], "relaxed_in": "r²SCAN+rVV10", "starting_structure": "a measured one from the Crystallography Open Database", "before_relaxation": {"space_group": "P-62m", "cell": {"a": 6.496, "c": 3.433}, "sites": [["Pd", "3f", 0.3938, 0, 0], ["Pd", "3g", 0.7364, 0, 0.5], ["Si", "1a", 0, 0, 0], ["Si", "2d", "1/3", "2/3", 0.5]]}}, "measured": ["Measured at an unlisted temperature: a = 6.496 Å and c = 3.433 Å (Acta Chemica Scandinavica 20, 2381, 1966; COD 9017376). The relaxed volume is 0.2% larger. In the measured cell, the relaxed fractional coordinates put every atom within 0.01 Å of its measured place."], "notes_on_the_results": {"notes": ["Relaxed Pd₂Si: space group P-62m, 9 atoms in the primitive cell, 13.97 Å³ per atom, 9.54 g/cm³", "Neighbours: Pd1 has 5 Si (1 at 2.54 and 4 at 2.64 Å) and 6 Pd (2 at 2.81 and 4 at 2.84 Å). Pd2 has 4 Si (2 at 2.40 and 2 at 2.44 Å) and 8 Pd (2 at 2.81, 4 at 2.84 and 2 at 2.95 Å) [distorted cuboctahedron]. Si1 has 9 Pd (6 at 2.44 and 3 at 2.54 Å) [tricapped trigonal prism]. Si2 has 9 Pd (3 at 2.40 and 6 at 2.64 Å). The shortest Si–Si distance is 3.49 Å.", "Formation energy: −0.694 eV per atom, from fcc Pd (space group Fm-3m, ferromagnetic in r²SCAN+rVV10, unlike the real metal; the moments lower it by about 10 meV per atom) and Si (space group Fd-3m).", "Magnetism: no moments. No lower state came from starting with parallel spins.", "Band gap (r²SCAN+rVV10): none, so it is a metal. Its electrons could fill whole bands, but these overlap the next by at least 1.78 eV. The density of states at the Fermi level, averaged over about 0.1 eV, is 0.19 per eV per atom."]}, "run_times": {"this_calculation": ["r²SCAN+rVV10 single point, 5 runs (9 atoms): from 10 s (360 k-points, light settings) to 49 s (360 k-points, spin-polarised, light settings) on 4 vCPUs, summing to 2.8 min.", "r²SCAN+rVV10 relaxation (9 atoms, 396 k-points, 4 steps): 12 s on 16 vCPUs (AMD EPYC).", "r²SCAN+rVV10 single point with band energies (9 atoms, 396 k-points, bands at 158 k-points): 13 s on 16 vCPUs (AMD EPYC).", "Together these used 18 vCPU-minutes."]}}